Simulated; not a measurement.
{"formula": "LaCrSeO6", "space_group": "P-31c", "property": "magnetocrystalline anisotropy and orbital moments", "method": {"name": "r²SCAN with spin–orbit coupling, in the projected form, by second variation", "program": "dft", "known_error": "On insulators with first-row d³ or high-spin d⁵ ions in our tests, it missed the measured anisotropy by up to 0.35 meV per magnetic atom. On eight of those in the DFT code, second variation missed by up to 0.13 meV, which was half of that crystal's measured value, and gave the wrong sign for one with a tiny anisotropy. r²SCAN has no unique form for spins that can tilt. On 60 random magnets with small cells, in the DFT code but with older PAW data and coarser k-meshes, the spin–orbit part in its multicollinear form, which we trust less, differed from the projected form's by a median of 21%, and had the other sign for 6. In the projected form, second variation came within 10% of self-consistent runs for 56 of the 58 of those that had both."}, "notes": ["These values belong to the calculated collinear order, which may well not be the real one, and another order would have others.", "Spin–orbit coupling is added to the collinear state by second variation. In r²SCAN the spin moments within atomic spheres are Cr ±2.33 μB. This calculation leaves out the U, so its moments and gap differ from the ground state's. Without spin–orbit coupling, and on a rough k-mesh, the gap is about 2.2 eV.", "The anisotropy is for 0 K, and includes the dipolar energy. We haven't tested the orbital moments against measurements.", "The remaining notes are on the crystal's structure and ground state.", "In our tests on oxides, the gap in r²SCAN with a U missed measured ones by 0.5 eV on average, and was about as often too wide as too narrow.", "r²SCAN+U can choose the wrong magnetic order, or give one to a crystal that really has none."], "values": {"anisotropy_constant_MJ_per_m3": 0.059, "anisotropy_energy_meV_per_magnetic_atom": 0.041, "easy_axis": "[−0.09 −0.15 1]", "hard_axis": "[0.51 1 0.03]", "direction_is_clear_of_the_known_error": false, "orbital_moments_μB": {"spins along [−0.09 −0.15 1]": {"Cr": -0.024}, "spins along [1 −0.01 0]": {"Cr": -0.023}}}, "structure": {"cell": {"a": 5.02, "c": 10.336}, "sites": [["La", "2b", 0, 0, 0], ["Cr", "2c", "1/3", "2/3", 0.25], ["Se", "2d", "2/3", "1/3", 0.25], ["O", "12i", 0.0246, 0.3871, 0.6498]], "relaxed_in": "r²SCAN+U (U = 1 eV on Cr)", "starting_structure": "a calculated one from the Open Quantum Materials Database"}, "ground_state": {"method": "r²SCAN+U", "program": "dft", "energy_above_hull_meV_per_atom": 52, "magnetic_order": "antiferromagnetic"}, "notes_on_the_results": {"notes": ["In the calculated order, spins are opposed in 2/3 of the Cr–Cr pairs at 5.02 Å and in half at 5.92 Å. The real crystal's pattern can be another.", "The easiest direction comes out as [−0.09 −0.15 1]. Spins along [1 −0.01 0] cost 0.041 meV per magnetic atom more, and along [0.51 1 0.03], the hardest, 0.059. The barrier between the first two is K = 0.059 MJ/m³. K is less than semilocal functionals usually miss by in an insulator, so which direction is easier isn't settled. The order has less symmetry than the crystal, and this is for the domain whose spins are reversed by the shortest step along [110] and kept by that along a.", "In meV per magnetic atom, the energy along [1 −0.01 0] less that along [−0.09 −0.15 1] is made of +0.046 from spin–orbit coupling in second variation and −0.005 from the dipolar fields between the atoms (without a sample's shape). Half the change in each element's spin–orbit energy is La −0.008, Cr +0.046, Se +0.007, O +0.003. That splits what two elements cause together equally between them, and would add up to the first part if second order were exact.", "Orbital moments are means over a site's atoms, projected on orthogonalised (Löwdin) atomic orbitals, in second variation, and positive where parallel to the atom's spin.", "The dipolar part is summed over the spin density of the run without spin–orbit coupling. It leaves out each atom's field on itself, taking an atom to be all the points that lie nearest to it. With touching spheres as the atoms, it would be +0.000 meV per magnetic atom, in place of −0.005.", "In its projected form, r²SCAN sees the spin density only along the direction that is being tested, so a tilt of the spins away from that direction has no exchange field.", "The finest k-mesh has 240 points, with a smearing of 0.05 eV. The directions are compared by their free energies at that smearing. The PAW data and the cutoff, of 594 eV, are the defaults of the DFT code."]}, "run_times": {"this_property": ["r²SCAN single point (36 atoms, 30 k-points, spin-polarised): 27 s on 8 vCPUs (Intel Xeon).", "NumPy and SciPy, dipolar sum over the spin density: 17 s on 8 vCPUs (Intel Xeon).", "r²SCAN single point with force-theorem magnetic anisotropy, continued from the converged state, 2 runs (36 atoms, 30 k-points, spin-polarised): 93 s and 6.5 min (240-point k-mesh for the non-self-consistent bands) on 8 vCPUs (Intel Xeon).", "Together these used 70 vCPU-minutes."]}}